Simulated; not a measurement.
{"formula": "La2Ag5Zn5", "space_group": "Pmmm", "property": "optical response and colour of a metal", "method": {"name": "r²SCAN", "program": "dft", "known_error": "In our tests on 21 metals, its reflectance near 633 nm missed the measured one by 4 percentage points in the median, but by 19 to 28 in copper, TiN and AuAl₂, and in an earlier test by 38 in VN."}, "notes": ["The spectrum is that of independent particles, without local fields or spin–orbit coupling. The free electrons' damping isn't calculated, but taken as 0.1 eV. The transitions between bands are smeared by 0.1 eV, and their lifetimes, which would smooth peaks and dips, are left out.", "A reflectance is a flat surface's at normal incidence, and the colour is that of its mirror reflection in daylight. They and ε are means over polarisations. The film is free-standing and has that mean ε, and the sunlight is AM1.5G. The sphere is far smaller than the wavelength, and a value for a range is a mean over photon energy.", "r²SCAN puts the filled d bands of Ag too high, so any transitions from them begin too low, in a true metal by some tenths of an eV. r²SCAN misplaces the f levels of La, so the transitions from or to them are unreliable.", "The lowest plasmon is taken as the first energy at which ε₁ rises through zero with an ε₂ under 2, or under 5 if that zero is sharp. The strongest peak of energy loss can lie far higher. Over 8 eV ε₁ often grazes zero, so the plasmon can be many eV wide, and another zero could have counted. Its energy hasn't been tested against measurement."], "values": {"unscreened_plasma_energy_of_free_electrons_eV": 4.54, "least_unscreened_plasma_energy_over_polarisations_eV": 4.23, "polarisation_of_plasmon_and_onset": "along a", "lowest_plasmon_eV": 10.25, "interband_onset_eV": null, "reflectance_percent": {"450 nm": 53, "550 nm": 66, "633 nm": 67, "650 nm": 67}, "permittivity_at_633_nm": {"ε1": -11, "ε2": 16}, "interband_ε2": {"0.5 eV": 90, "0.75 eV": 60, "1 eV": 37, "1.25 eV": 24, "1.5 eV": 20, "2 eV": 15, "3 eV": 6.0, "5 eV": 6.8}, "plasmonic_quality_−ε1/ε2_at_633_nm": 0.7, "colour_CIELAB": {"L*": 85, "a*": -2, "b*": 11, "C*": 11}, "sunlight_absorbed_by_an_opaque_piece_percent": 33, "daylight_through_a_10_nm_film_percent": 33, "width_of_hyperbolic_range_eV": 0.0, "absorption_of_a_small_sphere_in_water_um2_per_um3": {"400 to 700 nm": 28, "700 to 1350 nm": 4.6}, "mean_interband_ε2_from_800_to_2500_nm": 43}, "structure": {"cell": {"a": 4.509, "b": 5.407, "c": 9.605}, "sites": [["La", "1a", 0, 0, 0], ["La", "1g", 0, 0.5, 0.5], ["Ag", "1d", 0.5, 0, 0.5], ["Ag", "2q", 0, 0, 0.3234], ["Ag", "2r", 0, 0.5, 0.1677], ["Zn", "1f", 0.5, 0.5, 0], ["Zn", "4v", 0.5, 0.2508, 0.2463]], "relaxed_in": "r²SCAN", "starting_structure": "a calculated one from the Alexandria database"}, "ground_state": {"method": "r²SCAN", "program": "dft", "energy_above_hull_meV_per_atom": 4, "magnetic_order": "none"}, "notes_on_the_results": {"notes": ["The free electrons' plasma energy is 4.54 eV (5.0 along a, 4.3 along b and 4.2 along c). The plasmon is given for light polarised along a, where the crystal conducts best. That polarisation's ε₁ first rises through zero at 3.11 eV, but with an ε₂ of 4.3 that is too damped to count as a plasmon. With such a loss a zero counts only if its width is under a fifth of its energy, and this one's width is 0.78 eV. The lowest zero that is sharp, or has little loss, is the plasmon at 10.25 eV.", "Up to 8 eV, the mean ε₂ of the transitions between bands has a local peak of 9.3 at 3.6 eV. For light polarised along a, the ε₂ of the transitions between bands is already over 1 at 0.3 eV, the lowest energy that is looked at, so no onset is given. A clear window, in which it stays under 1 just above the plasmon, is looked for only where the plasmon lies under 5 eV.", "At 633 nm, depending on the polarisation, it reflects 69% along a, 67% along b and 65% along c, a contrast of 4 points.", "Between 0.5 and 5 eV, a small sphere of it in water absorbs with its most prominent peak at 2.86 eV, where its cross-section for each volume is 51 μm² per μm³ and ε is −2.4 + 4.4i for the polarisation that absorbs most. By 5 eV that cross-section has risen further, to 76. The sphere's plasmon needs ε₁ near −3.5 and a small ε₂.", "From 3.38 eV to 4.34 eV, ε₁ is negative for one polarisation and positive for another, and that is the widest of several such stretches. But to count as hyperbolic it has to be larger in size than ε₂ in both, and no such range is 0.05 eV wide. Within that stretch it comes nearest at 4.07 eV, where ε is 3.4 + 9.5i along a, −2.8 + 7.7i along b and −2.6 + 7.8i along c."]}, "run_times": {"this_property": ["r²SCAN single point with independent-particle optics (12 atoms, 252 k-points, 126-point k-mesh for the optics, 183 bands, k·p interpolation between the k-points): 2.4 min on 4 vCPUs (AMD EPYC)."]}}